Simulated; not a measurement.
{"formula": "Cs3Li2NpBr9", "space_group": "P-3m1", "property": "altermagnetism and spin splitting", "method": {"name": "r²SCAN+U (U = 1 eV on Np)", "program": "dft", "known_error": "Its classing of a given order agreed with a second analysis for all 137 antiferromagnets in our tests, so it is as sure as the calculated order and structure."}, "notes": ["These values belong to the calculated collinear order, which may well not be the real one, and another order would have others.", "The values leave out spin–orbit coupling.", "The remaining notes are on the crystal's structure and ground state.", "The moments on neptunium are the spins alone, without the orbital moment, which opposes the spin and is usually as large or larger. The real moments on neptunium, and their order, may be quite different, or they may vanish.", "r²SCAN+U can choose the wrong magnetic order, or give one to a crystal that really has none."], "caution": "The crystal's structure or ground state is in some doubt; see the notes after the results.", "structure": {"cell": {"a": 7.868, "c": 9.805}, "sites": [["Cs", "1a", 0, 0, 0], ["Cs", "2d", "1/3", "2/3", 0.3063], ["Li", "2d", "1/3", "2/3", 0.8988], ["Np", "1b", 0, 0, 0.5], ["Br", "3e", 0.5, 0, 0], ["Br", "6i", 0.1662, 0.8338, 0.6619]], "relaxed_in": "r²SCAN+U (U = 1 eV on Np)", "starting_structure": "a calculated one from the Alexandria database"}, "values": {"is_altermagnet": false, "largest_spin_moment_within_a_sphere_μB": 2.98}, "ground_state": {"method": "r²SCAN+U", "program": "dft", "energy_above_hull_meV_per_atom": 17, "magnetic_order": "antiferromagnetic", "kind_of_order_is_decided_in_this_method": false}, "notes_on_the_results": {"notes": ["In the calculated order, spins are opposed in 2/3 of the Np–Np pairs at 7.87 Å and in none at 9.80 Å. The real crystal's pattern can be another.", "It isn't an altermagnet, since a translation takes one spin's atoms to the other's, which makes the two spins' bands the same at every k-point. None of the orders that were searched is one.", "The remaining notes are on the crystal's structure and ground state.", "The magnetic order is undecided, since the lowest states are too close to rank with confidence. The spins lie 7.9 Å or more apart and hardly couple, so they would be paramagnetic at all but the lowest temperatures."]}}